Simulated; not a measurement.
{"formula": "Dy2O3", "space_group": "Ia-3", "property": "a dopant's or impurity's charge states, levels and formation energy", "of": {"defect": "Zn on Dy's site", "site": ["Dy", "8a", 0, 0, 0]}, "series": ["Guests on Dy's site in Dy2O3 (Ia-3)", "Zn on Dy's site in different crystals"], "results": {"r²SCAN": {"method": {"name": "r²SCAN supercell at one k-point, searched from several starting structures in PBEsol, corrected for its size, and set against HSE06's band edges, with the energies of the states that are stable or nearly so from a larger supercell of 160 atoms", "program": "VASP 6.6.1 for the supercells and the alignment of the band edges, and our DFT code for the host's permittivities, gap in HSE06 and competing phases, with our own scripts for the search, the relaxations and the size correction", "known_error": "As it's run here, 23 levels of single acceptors were 0.20 eV from measured ones on average, or 48% of their mean depth, and mostly too deep. It gave no value for 1 more, which may be the harder ones. The tests of the method as it's run here weren't blind: the calculation, and our rules for which values count, were refined after results on those cases had been seen, though nothing was fitted to them. With earlier builds and no larger supercell, a blind test missed our pass mark on 15 acceptors, whose depths were 0.20 eV from measured ones on average (75% of the mean depth), and mostly too large. Formation energies were checked only for 8 interstitial 3d metals in Si, and were 0.43 eV (16%) from measured ones on average, and mostly too low.", "formation_energies": "They are VASP's, all lowered by 0.23 eV, which is our DFT code's difference from it on single points at a charge of −1, each with its own elements. That is because VASP's PAW files here are lighter. For these runs in our DFT code, VASP's structures were stretched evenly by 0.67% in length, to its own lattice for this crystal. At a charge of −3 the shifted energy still lies about 0.11 eV above our DFT code's."}, "values": {"host_band_gap_in_HSE06_eV": 5.45, "stable_charges": null, "transition_levels": [{"charges": "0/-1", "above_valence_band_eV": null, "below_conduction_band_eV": null}, {"charges": "-1/-3", "above_valence_band_eV": 5.39, "below_conduction_band_eV": 0.06}], "formation_energy_with_fermi_level_at_valence_band_top_eV": {"0": null, "-1": 3.92, "-2": 9.56, "-3": 14.7}, "formation_energy_with_fermi_level_in_mid_gap_eV": 1.19, "growth_for_these_energies": {"favours_the_defect": "most", "chemical_potentials_from_elements_at_0_K_eV": {"Zn": -2.18, "Dy": -7.83}, "in_equilibrium_with": ["O₂ gas at 1000 K and 1 bar", "solid ZnO from the Materials Project"]}}, "bader_charges": {"method": "Bader's partition of r²SCAN's density in our DFT code, on VASP's structures and spins, in units of e. They are usually much smaller than formal charges. For these runs in our DFT code, VASP's structures were stretched evenly by 0.67% in length, to its own lattice for this crystal.", "by_the_cell's_charge": {"+1": {"guest": 1.44, "atom_that_it_replaces": 2.17, "nearest_neighbours": [{"element": "O", "count": 6, "mean_charge": -1.26, "in_the_perfect_crystal": -1.44}]}, "−1": {"guest": 1.34, "atom_that_it_replaces": 2.17, "nearest_neighbours": [{"element": "O", "count": 6, "mean_charge": -1.41, "in_the_perfect_crystal": -1.44}]}, "−3": {"guest": 0.14, "atom_that_it_replaces": 2.17, "nearest_neighbours": [{"element": "O", "count": 3, "mean_charge": -1.41, "in_the_perfect_crystal": -1.44}]}}}, "second_code": {"method": "Our DFT code repeated the stable states in r²SCAN as single points on VASP's structures and spins, with its own PAW files and its own energies of the elements. It then searched each for a lower electronic state, with the spin free and the atoms held. The structures, the band edges, any change in a larger supercell and any hydrogen-like estimate are taken from the first calculation, so those aren't checked. For these runs in our DFT code, VASP's structures were stretched evenly by 0.67% in length, to its own lattice for this crystal.", "levels_above_valence_band": {"(−1/−3)": {"VASP_eV": 5.39, "dft_eV": 5.34, "difference_as_percent_of_the_gap": -1.0}}, "formation_energy_from_the_elements_in_mid_gap": {"VASP_eV": 7.07, "dft_eV": 6.84, "difference_as_percent": -3.3}, "search_by_charge": {"+1": "It found no state more than 0.05 eV lower.", "−1": "It found no state more than 0.05 eV lower.", "−3": "It found no state more than 0.05 eV lower."}}}, "HSE06": {"method": {"name": "HSE06 supercell at one k-point, with the atoms relaxed from where r²SCAN left them after a search in PBEsol, and also from where the other hybrid did, and corrected for its size, with r²SCAN's changes of energy in a larger supercell of 160 atoms", "program": "Our DFT code, after the semilocal runs in VASP 6.6.1, with our own scripts for the search, the relaxations and the size correction", "known_error": "As it's run here, 22 levels of single acceptors were 0.12 eV from measured ones on average, or 29% of their mean depth. It gave no value for 2 more, which may be the harder ones. The tests of the method as it's run here weren't blind: the calculation, and our rules for which values count, were refined after results on those cases had been seen, though nothing was fitted to them."}, "values": {"host_band_gap_eV": 5.46, "stable_charges": null, "transition_levels": [{"charges": "+1/-1", "above_valence_band_eV": null, "below_conduction_band_eV": null}]}}, "DD-RSH-CAM": {"method": {"name": "DD-RSH-CAM supercell at one k-point, with the atoms relaxed from where r²SCAN left them after a search in PBEsol, and also from where the other hybrid did, and corrected for its size, with r²SCAN's changes of energy in a larger supercell of 160 atoms", "program": "Our DFT code, after the semilocal runs in VASP 6.6.1, with our own scripts for the search, the relaxations and the size correction", "known_error": "As it's run here, 20 levels of single acceptors were 0.53 eV from measured ones on average, or 122% of their mean depth, and mostly too deep. We count that as a miss. It gave no value for 4 more, which may be the harder ones. The tests of the method as it's run here weren't blind: the calculation, and our rules for which values count, were refined after results on those cases had been seen, though nothing was fitted to them."}, "values": {"host_band_gap_eV": 6.73, "stable_charges": null, "transition_levels": [{"charges": "+1/-1", "above_valence_band_eV": null, "below_conduction_band_eV": null}, {"charges": "-1/-3", "above_valence_band_eV": 6.67, "below_conduction_band_eV": 0.06}]}}}, "agreement": "This defect has no settled list of stable charges in r²SCAN, HSE06 or DD-RSH-CAM, so the functionals aren't compared on those, or on whether it has donor or acceptor levels. The one level that can be compared is (−1/−3): r²SCAN and DD-RSH-CAM put it 99% and 99% of the way up their gaps, and differ by under 1% of the gap. Levels that aren't settled in r²SCAN, HSE06 and DD-RSH-CAM are left out of this comparison, and may differ more. These results aren't independent: the hybrids start from r²SCAN's structures and spins, or from each other's, and try no other charge, and r²SCAN takes HSE06's band edges.", "formation_energy_from_the_elements_in_mid_gap": {"about": "The guest comes from its element at 0 K, and any atom that it replaces returns to its own, so no compound limits their chemical potentials. The Fermi level is in the middle of HSE06's gap, and each method has its own lowest charge there. The elements have r²SCAN's structures and magnetic orders in each method, but for weak moments and moves worth under 0.05 eV, and any change that r²SCAN found in a larger supercell is added in each. Unless it's noted otherwise, the r²SCAN and rev-vdW-DF2 values are VASP's, shifted by our DFT code's difference from it on single points in r²SCAN. The HSE06 value comes from the same code and supercells as its levels, with no dispersion forces. The rev-vdW-DF2 value comes from single points in VASP on r²SCAN's structures and spins, at each charge within 0.5 eV of the lowest in r²SCAN. HSE06's and rev-vdW-DF2's formation energies haven't been checked against measurements. The shift of VASP's values is 0.23 eV downwards. The 4f electrons of Dy are held in the core, in the metal too, which may move all these values alike by some tenths of an eV.", "r²SCAN": {"program": "VASP, shifted towards our DFT code", "charge": -1, "energy_eV": 6.84}, "HSE06": {"no_value": "It isn't settled in this method."}, "rev-vdW-DF2": {"program": "VASP, shifted towards our DFT code", "charge": -1, "energy_eV": 6.52}, "agreement": {"on_the_sign": "they agree", "spread_eV": 0.32, "spread_as_percent_of_the_mean_size": 5}}, "explaining_quantities": {"about": "These are for the first supercell, and the charges that came out stable, except those whose energy is only an estimate. Each functional relaxes from the last one's structure, and stops once it's predicted to gain under 8 meV more (16 in r²SCAN, after its first step), so distances may be a few hundredths of an Å off its own minimum, or still the last one's. One k-point can split bonds that should be equal, by as much as 6% for a soft centre in a narrow gap, and so a splitting of that size doesn't show a real distortion. A guest's move off its site may be false too. Orbitals are Kohn–Sham ones at the supercell's one k-point, which misses the band edges, and count from that functional's own valence-band top with no correction for the cell's charge, so they aren't transition levels. The nearest atoms needn't all be bonded.", "host_band_edges_on_r²SCAN's_structure_with_the_mean_potentials_aligned": {"r²SCAN": {"valence_band_top_eV": 0.0, "conduction_band_bottom_eV": 4.52}, "HSE06": {"valence_band_top_eV": -0.75, "conduction_band_bottom_eV": 4.7}}, "host_static_permittivity_in_r²SCAN_principal_values": [12.7, 12.7, 12.7], "r²SCAN": {"moments_and_shares": "within VASP's atomic spheres", "nearest_atoms_of_the_replaced_atom_Å": {"O": [2.28, 2.28, 2.28, 2.28, 2.28, 2.28]}, "by_charge": {"+1": {"is_settled": false, "nearest_atoms_Å": {"O": [2.15, 2.15, 2.15, 2.16, 2.16, 2.18]}, "guest_off_its_site_Å": 0.0, "largest_move_of_a_host_atom_Å": 0.14, "the_cell's_moment_μB": 2, "moment_on_the_guest_μB": 0.12, "highest_filled_orbital": {"eV": 0.01, "percent_on_the_guest": 0}, "lowest_empty_orbital": {"eV": 0.26, "percent_on_the_guest": 10}}, "-1": {"is_settled": false, "no_atom_moved_in_this_functional": true, "nearest_atoms_Å": {"O": [2.22, 2.22, 2.23, 2.28, 2.29, 2.34]}, "guest_off_its_site_Å": 0.06, "largest_move_of_a_host_atom_Å": 0.07, "the_cell's_moment_μB": 0, "highest_filled_orbital": {"eV": 0.23, "percent_on_the_guest": 10}, "lowest_empty_orbital": {"eV": 4.76, "percent_on_the_guest": 11}}, "-3": {"is_settled": false, "no_atom_moved_in_this_functional": true, "nearest_atoms_Å": {"O": [2.39, 2.44, 2.47], "Dy": [3.02, 3.03, 3.04]}, "guest_off_its_site_Å": 1.21, "largest_move_of_a_host_atom_Å": 0.43, "the_cell's_moment_μB": 0, "highest_filled_orbital": {"eV": 2.9, "percent_on_the_guest": 37}, "lowest_empty_orbital": {"eV": 5.02, "percent_on_the_guest": 5}}}}, "HSE06": {"moments_and_shares": "Hirshfeld's and Voronoi's, in our DFT code", "nearest_atoms_of_the_replaced_atom_Å": {"O": [2.28, 2.28, 2.28, 2.28, 2.28, 2.28]}, "by_charge": {"+1": {"is_settled": false, "nearest_atoms_Å": {"O": [1.98, 2.0, 2.07, 2.2, 2.63, 2.77]}, "guest_off_its_site_Å": 0.45, "largest_move_of_a_host_atom_Å": 0.29, "the_cell's_moment_μB": 2, "moment_on_the_guest_μB": 0.01, "highest_filled_orbital": {"eV": 0.07, "percent_on_the_guest": 6}, "lowest_empty_orbital": {"eV": 1.63, "percent_on_the_guest": 2}}, "-1": {"is_settled": false, "nearest_atoms_Å": {"O": [2.2, 2.2, 2.21, 2.26, 2.27, 2.31]}, "guest_off_its_site_Å": 0.05, "largest_move_of_a_host_atom_Å": 0.08, "the_cell's_moment_μB": 0, "highest_filled_orbital": {"eV": 0.22, "percent_on_the_guest": 6}, "lowest_empty_orbital": {"eV": 5.74, "percent_on_the_guest": 5}}}}, "DD-RSH-CAM": {"moments_and_shares": "Hirshfeld's and Voronoi's, in our DFT code", "nearest_atoms_of_the_replaced_atom_Å": {"O": [2.28, 2.28, 2.28, 2.28, 2.28, 2.28]}, "by_charge": {"+1": {"is_settled": false, "nearest_atoms_Å": {"O": [1.96, 2.0, 2.07, 2.21, 2.64, 2.82]}, "guest_off_its_site_Å": 0.48, "largest_move_of_a_host_atom_Å": 0.28, "the_cell's_moment_μB": 2, "moment_on_the_guest_μB": 0.01, "highest_filled_orbital": {"eV": 0.05, "percent_on_the_guest": 3}, "lowest_empty_orbital": {"eV": 3.79, "percent_on_the_guest": 3}}, "-1": {"is_settled": false, "nearest_atoms_Å": {"O": [2.2, 2.2, 2.2, 2.26, 2.26, 2.31]}, "guest_off_its_site_Å": 0.05, "largest_move_of_a_host_atom_Å": 0.08, "the_cell's_moment_μB": 0, "highest_filled_orbital": {"eV": 0.19, "percent_on_the_guest": 3}, "lowest_empty_orbital": {"eV": 7.06, "percent_on_the_guest": 4}}, "-3": {"is_settled": false, "nearest_atoms_Å": {"O": [2.36, 2.4, 2.42], "Dy": [3.08, 3.09, 3.09]}, "guest_off_its_site_Å": 1.1, "largest_move_of_a_host_atom_Å": 0.39, "the_cell's_moment_μB": 0, "highest_filled_orbital": {"eV": 4.07, "percent_on_the_guest": 42}, "lowest_empty_orbital": {"eV": 7.3, "percent_on_the_guest": 4}}}}}, "structure": {"host": {"relaxed_in": "r²SCAN", "relaxed_by": "VASP 6.6.1", "cell": {"a": 10.599}, "sites": [["Dy", "8a", 0, 0, 0], ["Dy", "24d", 0.2823, 0, 0.25], ["O", "48e", 0.0986, 0.1412, 0.6295]], "starting_structure": "a calculated one from the Materials Project"}, "defect_in_r²SCAN": {"supercell_vectors_Å": [[0.0, 0.0, -10.599], [0.0, 10.599, 0.0], [10.599, 0.0, 0.0]], "the_16_nearest_atoms_from_the_guest_by_charge_Å": {"+1, not settled": [["O", 1.4, 1.32, -0.95], ["O", 1.32, -0.95, 1.4], ["O", -1.41, -1.33, 0.95], ["O", -1.33, 0.95, -1.41], ["O", -0.96, 1.41, 1.33], ["O", 0.97, -1.42, -1.34], ["Dy", 0.02, -2.63, 2.27], ["Dy", -2.28, -0.02, 2.63], ["Dy", -0.02, 2.63, -2.28], ["Dy", -2.63, 2.28, 0.02], ["Dy", 2.28, 0.02, -2.63], ["Dy", 2.63, -2.28, -0.02], ["Dy", 2.98, 0.03, 2.64], ["Dy", 0.03, 2.64, 2.98], ["Dy", 2.64, 2.98, 0.03], ["Dy", -2.98, -0.03, -2.65]], "-1, not settled": [["O", 1.46, 1.32, -1.04], ["O", -1.03, 1.45, 1.34], ["O", 1.35, -1.04, 1.44], ["O", -1.39, 0.98, -1.52], ["O", -1.51, -1.41, 0.99], ["O", 1.02, -1.55, -1.42], ["Dy", -2.28, -0.05, 2.57], ["Dy", -2.62, 2.22, -0.03], ["Dy", -0.03, 2.56, -2.3], ["Dy", -0.01, -2.64, 2.22], ["Dy", 2.24, -0.04, -2.63], ["Dy", 2.59, -2.3, -0.05], ["Dy", -0.01, 2.59, 2.94], ["Dy", 2.61, 2.93, -0.03], ["Dy", 2.96, -0.03, 2.59], ["Dy", -2.99, -0.05, -2.66]], "-3, not settled": [["O", -2.0, 1.02, 0.82], ["O", 1.07, 0.82, -2.04], ["O", 0.86, -2.06, 1.05], ["Dy", -0.64, 1.89, 2.26], ["Dy", 1.93, 2.24, -0.66], ["Dy", 2.28, -0.68, 1.9], ["O", -2.16, 0.51, -2.36], ["O", -2.34, -2.2, 0.53], ["O", 0.34, 3.16, 0.7], ["O", 0.72, 0.31, 3.18], ["O", 0.55, -2.38, -2.19], ["O", 3.2, 0.69, 0.32], ["Dy", -2.99, -0.69, 1.92], ["Dy", -0.65, 1.9, -3.02], ["Dy", 1.94, -3.03, -0.67], ["Dy", -3.32, 1.6, -0.76]]}}}, "notes": {"on all the methods": ["Charges from +1 to −3 were calculated, in a supercell of 80 atoms whose images lie 10.6 Å apart. There, at one mean-value k-point, away from Γ, VASP relaxed 110 defect structures with PBEsol, and then, with r²SCAN, the best at each charge that the defect held. A relaxation stops, often at its first step in the second functional, once it is predicted to gain under 4 meV more in the first or 8 meV in the second (16 after its first step), and that gain is counted. One that runs out of steps may have up to 50 meV left. The size correction (after Kumagai and Oba) uses a static permittivity of 12.7. Of the structures in PBEsol, 28 began from random distortions on the reported site, at charges of +1, 0, −1, −2 and −3, and six of these came to no usable end. Where PBEsol left other forms near the best there, the lowest few were relaxed in r²SCAN too. Next, six in PBEsol began from the best structure of a nearby charge. Last, at +1, eight in PBEsol began with two of the host's O atoms joined. That stage found no clearly lower state that is counted. Each of two sites of Dy had its own search through the charges. The numbers here are for the site Dy1, on which the defect costs least in PBEsol at a charge of −1.", "The levels on the other site are only for information, and are from r²SCAN's energies in the first supercell, counted from HSE06's valence-band top. On Dy2 it costs 0.01 eV more in mid-gap, and has (+3/0) unsettled at 0.73 eV; (0/−1) at 1.34 eV; (−1/−3) at 5.30 eV. So a lower state on another site may have been missed.", "Only the nearest neighbours are listed, so longer bonds may be left out.", "An element's sites are numbered in the order in which the structure lists them.", "Every value leaves out spin–orbit coupling, which in r²SCAN narrows the host's gap by 0.02 eV (0%).", "The host was relaxed with its symmetry kept. On a coarser k-mesh that both codes took, VASP's gap with the supercell's PAW files differs from our DFT code's in HSE06 by +0.041 eV (+0.7%), and in DD-RSH-CAM by +0.044 eV (+0.7%). The conduction-band bottom is set by our DFT code's gap, so depths below it from VASP's cells would change by as much against VASP's own.", "DD-RSH-CAM's share of exact exchange comes from the electronic permittivity in r²SCAN, and wasn't made self-consistent. Fitted to the screening in the random-phase approximation on r²SCAN's bands, its inverse range is 1.41 Å⁻¹.", "The search can still miss a lower structure. In 91 settled defects of a random sample, twelve further random starting structures at each charge that they held lowered the least energy at some Fermi level by over 0.1 eV in 11, in r²SCAN's first supercell. The median of those falls was 0.4 eV (17% of the gap), and the largest 1.9 eV. Counting unstable charges too, 27 of 424 states fell by over 0.1 eV. This record's values include no such further random structures.", "Our DFT code ran the hybrids, and any G₀W₀, on VASP's lattice, where its own r²SCAN has this crystal under a pressure of 3.3 GPa. ", "To scale any error here, 0.1 eV is 1.8% of this crystal's gap in HSE06. The tests and other runs of ours that the methods' notes cite mostly used earlier builds of the programs."], "on r²SCAN": ["Aligned by the mean electrostatic potential, HSE06's valence-band top lies 0.75 eV below r²SCAN's, and its conduction-band bottom 0.18 eV above r²SCAN's, whose gap is 4.52 eV with the supercell's settings. The 4f electrons of Dy are held in the core, so any band edge, level or trapping that they would bring is left out. Unless it is said below, a deep level stays put while those edges move, so its depth changes by that edge's shift.", "With r²SCAN, VASP also relaxed the states that are stable or nearly so in a larger supercell, of 160 atoms whose images lie 15.0 Å apart, and corrected them likewise. That changed their energies by +0.02 eV at +1, +0.02 eV at −1, 0.00 eV at −2 and −0.11 eV at −3. The results include those changes, while the structures are the first cell's. Any other charge takes the change of the nearest one that was repeated. Counting from the valence-band top, the first cell alone gave (+1/−1) unsettled at 1.02 eV.", "The level (0/−1) isn't settled: at a charge of 0, the search for a trapped hole found, as its lowest, one that has at most a quarter of its orbital on any one atom, and whose depth this method can't give. Such a carrier can still be a small polaron that one atom shares with its neighbours. By r²SCAN or r²SCAN+rVV10, with the self-interaction taken out, most that we examined had over two thirds of their orbital on seven atoms. The level (−1/−3) takes more than one electron at once (negative U), and there the charge −2 lies 0.25 eV higher.", "At a charge of −1, it has 6 O at 2.22 to 2.34 Å, where Dy had 6 O at 2.28 Å. At a charge of +1, with two unpaired electrons and 73% of the atoms' spin on six O and one Zn, it has 6 O at 2.15 to 2.18 Å, where Dy had 6 O at 2.28 Å. At a charge of −3, it has 3 O at 2.39 to 2.47 Å, where Dy had 6 O at 2.28 Å (of which 3 O are now 3.24 to 3.28 Å away), and lies 1.2 Å off the site.", "That near the conduction-band bottom, and at so high a charge, (−1/−3) may not lie in the gap at all, given the error of the correction for the cell's size.", "These further numbers aren't settled. A state at a charge of 0 isn't counted, since a carrier might trap itself more deeply. If it is counted, then by r²SCAN's own states, at +1, 0, −1, −2 and −3, (+1/0) lies 0.89 eV above the valence-band top, and (0/−1) lies 1.15 eV above the valence-band top. At a charge of 0 the search for a trapped hole found one that is bound by 1.19 eV, but only 24% of it lies on its leading atom. The distortion that traps the hole costs 0.80 eV, so that its light would peak at 3.45 eV.", "At a charge of +1, but for the move of the valence-band top to HSE06's, holes are bound hardly more deeply than in the perfect crystal, if at all, and may lie on the host. So that charge isn't counted. Whether a charge more positive than 0 is stable isn't known, since that turns on an energy that this method can't give.", "These numbers aren't settled, and are only for information. The charges that came out stable are +1, −1 and −3. With the Fermi level at the valence-band top, the formation energy came out at 1.88 eV at a charge of +1 and 3.74 eV or less at 0. A bound isn't a run's energy, but that of the next charge with a weakly bound carrier added. Counted from the valence-band top, the runs put the level (+1/−1) at 1.02 eV.", "O₂ is taken as no richer than at 1000 K and 1 bar, and all else is at 0 K. With the Fermi level less than 1.54 eV below the conduction-band bottom its energy is below zero, so it would form until it had pushed the Fermi level back.", "The level (−1/−3) lies inside r²SCAN's own conduction band, and would leave the gap if it moved with that edge to HSE06's. HSE06 often makes so wide a gap too narrow, by a few tenths of an eV or, in the widest, by over 2 eV, so levels may lie further from one edge or both than is given, and one just inside the true gap may be missed. The edges' error also passes into the formation energies of charged states, and of those with a shallow or localised carrier.", "The chemical potentials rest on energies at 0 K in r²SCAN, by our DFT code, of the elements, the host and any competing phases, each relaxed within its symmetry and searched for lower magnetic states in small cells. Those phases were picked from lists of known and predicted crystals by earlier calculations and learned potentials' estimates, so one may have been missed. Unmeasured cells that seem to be only the host with a little of the guest weren't counted.", "In our DFT code's runs too the 4f electrons of Dy were held in the core, which can put a potential that is counted from the metal some tenths of an eV off.", "Between the charges +1 and −1 this Zn's Bader charge changes by only 0.10 e, so the carriers that make that difference probably lie mostly on the host's atoms."], "on HSE06": ["Our DFT code then relaxed the perfect cell and six of the defect's structures in HSE06, on the same lattice. The perfect cell's atoms hardly moved. The valence-band top and the gap of 5.46 eV are HSE06's by our DFT code for the crystal's own cell, whose atoms were relaxed likewise, but on a k-mesh and with its symmetry kept. That widened the gap by 0.01 eV. The 4f electrons of Dy are held in the core, so any band edge, level or trapping that they would bring is left out.", "The study in r²SCAN has these doubts. At a charge of +1, but for the move of the valence-band top to HSE06's, holes are bound hardly more deeply than in the perfect crystal, if at all, and may lie on the host. So that charge isn't counted. Whether a charge more positive than 0 is stable isn't known, since that turns on an energy that this method can't give. The hybrid started only from its structures and what those became in the other hybrid, so a level beside a charge of +1 isn't settled here either.", "At each structure's end our DFT code searched for a lower electronic state, with the net spin free. The atoms were held in that search, so it can miss a state that is lower only once they have moved. For the states that count it found none more than 0.03 eV lower.", "At a charge of +1 the defect was also relaxed from the structure and spin that it has in DD-RSH-CAM, which gave the state that counts, whose gain on relaxing is from there.", "With r²SCAN, VASP also relaxed the states that are stable or nearly so in a larger supercell, of 160 atoms whose images lie 15.0 Å apart, and corrected them likewise. That changed their energies by +0.02 eV at +1, +0.02 eV at −1, 0.00 eV at −2 and −0.11 eV at −3. HSE06 wasn't run in that cell, and its energies at those charges are given the same changes. Any other charge takes the change of the nearest one that was repeated.", "As the Fermi level rises through the gap, the defect's charge seems to go from +1 to −1. (+1/−1) isn't settled: at a charge of 0, the search for a trapped hole found, as its lowest, one that has at most a quarter of its orbital on any one atom, and whose depth this method can't give. Such a carrier can still be a small polaron that one atom shares with its neighbours. By r²SCAN or r²SCAN+rVV10, with the self-interaction taken out, most that we examined had over two thirds of their orbital on seven atoms. Whatever that state's energy, the charges +1 and −1 cross 0.75 eV above the valence-band top and 4.72 eV below the conduction-band bottom, so the acceptor level is at least that deep. The charge of +1 may not be stable at all, since the state at a charge of 0 may lie lower.", "Counting from the valence-band top, the study from r²SCAN's energies, in HSE06's gap of 5.45 eV on r²SCAN's structure, has (+1/−1) unsettled at 1.02 eV; (−1/−3) at 5.39 eV. Not all of that study's levels are settled.", "At a charge of −1, it has 6 O at 2.20 to 2.31 Å, where Dy had 6 O at 2.28 Å. At a charge of +1, with two unpaired electrons and 74% of the atoms' spin on two O, it has 4 O at 1.98 to 2.20 Å, where Dy had 6 O at 2.28 Å (of which 2 O are now 2.63 to 2.77 Å away), and lies 0.4 Å off the site.", "At a charge of −3 it can rearrange, but the best such structure that was found misses being stable by 0.20 eV where it comes nearest: it has 3 O at 2.39 to 2.45 Å, where Dy had 6 O at 2.28 Å (of which 3 O are now 3.19 to 3.22 Å away), and lies 1.2 Å off the site.", "The defect's own relaxation in HSE06 gained 0.03 eV at +1, 0.03 eV at −1, 0.03 eV at −2 and 0.03 eV at −3.", "These further numbers aren't settled. A state at a charge of 0 isn't counted, since a carrier is held only weakly or loosely, and a distortion that wasn't calculated might trap it. If it is counted, then by HSE06's own states, at +1, 0, −1, −2 and −3, the metastable (0/−1) lies 0.72 eV above the valence-band top, and the uncounted state at a charge of 0 misses being stable by 0.02 eV.", "HSE06 often makes so wide a gap too narrow, by a few tenths of an eV or, in the widest, by over 2 eV, so levels may lie further from one edge or both than is given, and one just inside the true gap may be missed.", "The search can miss holes that are trapped on separate anions, and the hybrid was given a further start for them only where its notes say so, on one choice of atoms. So a state with several holes may lie lower than any here, by some tenths of an eV or more, which would move or add levels on the valence band's side."], "on DD-RSH-CAM": ["Our DFT code then relaxed the perfect cell and six of the defect's structures in DD-RSH-CAM, on the same lattice. The perfect cell's atoms hardly moved. The valence-band top and the gap of 6.73 eV are DD-RSH-CAM's by our DFT code for the crystal's own cell, whose atoms were relaxed likewise, but on a k-mesh and with its symmetry kept. That narrowed the gap by 0.01 eV. The 4f electrons of Dy are held in the core, so any band edge, level or trapping that they would bring is left out. DD-RSH-CAM's share of exact exchange falls from 100% at short range to 25% at long range, which is the inverse of the crystal's electronic permittivity, and is half way between at 0.3 Å.", "The study in r²SCAN has these doubts. At a charge of +1, but for the move of the valence-band top to HSE06's, holes are bound hardly more deeply than in the perfect crystal, if at all, and may lie on the host. So that charge isn't counted. Whether a charge more positive than 0 is stable isn't known, since that turns on an energy that this method can't give. The hybrid started only from its structures and what those became in the other hybrid, so a level beside a charge of +1 isn't settled here either.", "At each structure's end our DFT code searched for a lower electronic state, with the net spin free. The atoms were held in that search, so it can miss a state that is lower only once they have moved. For the states that count it found none more than 0.03 eV lower.", "At a charge of +1 the defect was also relaxed from the structure and spin that it has in HSE06, which gave no clearly lower state that it holds tightly.", "With r²SCAN, VASP also relaxed the states that are stable or nearly so in a larger supercell, of 160 atoms whose images lie 15.0 Å apart, and corrected them likewise. That changed their energies by +0.02 eV at +1, +0.02 eV at −1, 0.00 eV at −2 and −0.11 eV at −3. DD-RSH-CAM wasn't run in that cell, and its energies at those charges are given the same changes. Any other charge takes the change of the nearest one that was repeated.", "As the Fermi level rises through the gap, the defect's charge seems to go from +1 to −1, then −3. (+1/−1) isn't settled: at a charge of 0, the search for a trapped hole found, as its lowest, one that has at most a quarter of its orbital on any one atom, and whose depth this method can't give. Such a carrier can still be a small polaron that one atom shares with its neighbours. By r²SCAN or r²SCAN+rVV10, with the self-interaction taken out, most that we examined had over two thirds of their orbital on seven atoms. Whatever that state's energy, the charges +1 and −1 cross 1.91 eV above the valence-band top and 4.82 eV below the conduction-band bottom, so the acceptor level is at least that deep. The charge of +1 may not be stable at all, since the state at a charge of 0 may lie lower. (−1/−3) lies 6.67 eV above the valence-band top and 0.06 eV below the conduction-band bottom. It takes more than one electron at once (negative U), and there the charge −2 lies 0.20 eV higher.", "Counting from the valence-band top, the study from r²SCAN's energies, in HSE06's gap of 5.5 eV, has (+1/−1) unsettled at 1.02 eV; (−1/−3) at 5.39 eV. That puts (−1/−3) 0.06 eV below HSE06's conduction-band bottom. Not all of that study's levels are settled.", "At a charge of −1, it has 6 O at 2.20 to 2.31 Å, where Dy had 6 O at 2.28 Å. At a charge of +1, with two unpaired electrons and 85% of the atoms' spin on two O, it has 4 O at 1.96 to 2.21 Å, where Dy had 6 O at 2.28 Å (of which 2 O are now 2.64 to 2.82 Å away), and lies 0.5 Å off the site. At a charge of −3, it has 3 O at 2.36 to 2.42 Å, where Dy had 6 O at 2.28 Å (of which 3 O are now 3.13 Å away), and lies 1.1 Å off the site.", "The defect's own relaxation in DD-RSH-CAM gained 1.15 eV at +1, 0.03 eV at −1, 0.06 eV at −2 and 0.05 eV at −3.", "That near the conduction-band bottom, and at so high a charge, (−1/−3) may not lie in the gap at all, given the error of the correction for the cell's size.", "These further numbers aren't settled. A state at a charge of 0 isn't counted, since a carrier is held only weakly or loosely, and a distortion that wasn't calculated might trap it. If it is counted, then by DD-RSH-CAM's own states, at +1, 0, −1, −2 and −3, (+1/0) lies 1.81 eV above the valence-band top, and (0/−1) lies 2.01 eV above the valence-band top.", "In our tests on oxides of Zn, Cd or main-group metals, DD-RSH-CAM's gap was usually wider than the measured one, in nine of them by 0.7 eV on average. So this gap may be too wide, and levels may lie nearer one edge or both than is given.", "The search can miss holes that are trapped on separate anions, and the hybrid was given a further start for them only where its notes say so, on one choice of atoms. So a state with several holes may lie lower than any here, by some tenths of an eV or more, which would move or add levels on the valence band's side."]}, "run_times": ["HSE06 single point, with a search for lower states, in our DFT code (80 atoms): 390 s on 8 vCPUs (AMD EPYC).", "HSE06 relaxation, with a search for lower states, in our DFT code, 7 runs (80 atoms): 262 to 5,298 s each on 8 vCPUs (AMD EPYC, Intel Xeon).", "HSE06 band edges of the host in our DFT code (40 atoms): 62 s on 16 vCPUs (AMD EPYC).", "HSE06 relaxation of the host's own cell in our DFT code (40 atoms): 125 s on 8 vCPUs (AMD EPYC).", "HSE06 band edges of the host in our DFT code (40 atoms): 200 s on 8 vCPUs (Intel Xeon).", "DD-RSH-CAM single point, with a search for lower states, in our DFT code (80 atoms): 574 s on 8 vCPUs (AMD EPYC).", "DD-RSH-CAM relaxation, with a search for lower states, in our DFT code, 7 runs (80 atoms): 232 to 15,056 s each on 8 vCPUs (AMD EPYC, Intel Xeon).", "DD-RSH-CAM band edges of the host in our DFT code (40 atoms): 78 s on 16 vCPUs (AMD EPYC).", "DD-RSH-CAM relaxation of the host's own cell in our DFT code (40 atoms): 244 s on 8 vCPUs (AMD EPYC).", "DD-RSH-CAM band edges of the host in our DFT code (40 atoms): 572 s on 8 vCPUs (Intel Xeon).", "HSE06 single point of a reference in our DFT code, 2 runs (2 atoms): 28 to 31 s each on 8 vCPUs (AMD EPYC).", "r²SCAN single point, with a search for lower states, in our DFT code, 4 runs (80 atoms): 54 to 221 s each on 8 vCPUs (AMD EPYC).", "r²SCAN single point of a reference in our DFT code, 2 runs (2 atoms): 4 to 6 s each on 8 vCPUs (AMD EPYC)."]}